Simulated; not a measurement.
{"formula": "C6H11N7O4", "space_group": "P-1", "property": "electric field gradients and quadrupole couplings", "method": {"name": "r²SCAN+rVV10", "program": "dft", "known_error": "In our tests on 74 crystals, 83 quadrupole couplings of various elements lay typically 10% from the measured ones, and within 25% four times in five, though small ones can be far off."}, "notes": ["The gradients are for atoms at rest. Vzz is the tensor's principal value of largest size. A coupling is the size of eQVzz/h, for the isotope's tabulated quadrupole moment Q (Stone, IAEA, INDC(NDS)-0833, 2021). A site's number counts its element's sites in the structure's order.", "Our tests had no ²H, and no ¹⁴N in a molecule. Where water or a CH₃, NH₃ or NH₄ group turns, a measured coupling is an average, and can be far smaller.", "The remaining notes are on the crystal's structure and ground state.", "In a crystal of molecules, the gap in r²SCAN+rVV10 was typically 35 to 45% narrower than by G₀W₀ in our tests."], "caution": "Some of these results are doubtful; see the notes after them.", "values": {"sites": {"C1": {"Vzz_1e21_V_per_m2": -2.35, "asymmetry": 0.9}, "C2": {"Vzz_1e21_V_per_m2": 2.1, "asymmetry": 0.74}, "C3": {"Vzz_1e21_V_per_m2": 2.54, "asymmetry": 0.03}, "C4": {"Vzz_1e21_V_per_m2": -2.25, "asymmetry": 0.55}, "C5": {"Vzz_1e21_V_per_m2": 2.84, "asymmetry": 0.04}, "C6": {"Vzz_1e21_V_per_m2": 1.57, "asymmetry": 0.78}, "H1": {"Vzz_1e21_V_per_m2": 3.37, "asymmetry": 0.15, "isotope": "2H", "quadrupole_coupling_size_MHz": 0.233, "highest_NQR_line_MHz": 0.183}, "H2": {"Vzz_1e21_V_per_m2": 2.56, "asymmetry": 0.21, "isotope": "2H", "quadrupole_coupling_size_MHz": 0.177, "highest_NQR_line_MHz": 0.142}, "H3": {"Vzz_1e21_V_per_m2": 3.76, "asymmetry": 0.11, "isotope": "2H", "quadrupole_coupling_size_MHz": 0.26, "highest_NQR_line_MHz": 0.202}, "H4": {"Vzz_1e21_V_per_m2": 2.98, "asymmetry": 0.21, "isotope": "2H", "quadrupole_coupling_size_MHz": 0.206, "highest_NQR_line_MHz": 0.165}, "H5": {"Vzz_1e21_V_per_m2": 3.61, "asymmetry": 0.16, "isotope": "2H", "quadrupole_coupling_size_MHz": 0.249, "highest_NQR_line_MHz": 0.197}, "H6": {"Vzz_1e21_V_per_m2": 2.98, "asymmetry": 0.17, "isotope": "2H", "quadrupole_coupling_size_MHz": 0.206, "highest_NQR_line_MHz": 0.164}, "H7": {"Vzz_1e21_V_per_m2": 3.65, "asymmetry": 0.16, "isotope": "2H", "quadrupole_coupling_size_MHz": 0.252, "highest_NQR_line_MHz": 0.199}, "H8": {"Vzz_1e21_V_per_m2": 3.14, "asymmetry": 0.21, "isotope": "2H", "quadrupole_coupling_size_MHz": 0.217, "highest_NQR_line_MHz": 0.174}, "H9": {"Vzz_1e21_V_per_m2": 2.87, "asymmetry": 0.23, "isotope": "2H", "quadrupole_coupling_size_MHz": 0.198, "highest_NQR_line_MHz": 0.16}, "H10": {"Vzz_1e21_V_per_m2": 2.67, "asymmetry": 0.21, "isotope": "2H", "quadrupole_coupling_size_MHz": 0.185, "highest_NQR_line_MHz": 0.148}, "H11": {"Vzz_1e21_V_per_m2": 3.17, "asymmetry": 0.2, "isotope": "2H", "quadrupole_coupling_size_MHz": 0.219, "highest_NQR_line_MHz": 0.175}, "O1": {"Vzz_1e21_V_per_m2": -12.5, "asymmetry": 0.83, "isotope": "17O", "quadrupole_coupling_size_MHz": 7.73, "highest_NQR_line_MHz": 2.1}, "O2": {"Vzz_1e21_V_per_m2": -13.3, "asymmetry": 0.85, "isotope": "17O", "quadrupole_coupling_size_MHz": 8.21, "highest_NQR_line_MHz": 2.23}, "O3": {"Vzz_1e21_V_per_m2": 12.5, "asymmetry": 0.95, "isotope": "17O", "quadrupole_coupling_size_MHz": 7.74, "highest_NQR_line_MHz": 2.07}, "O4": {"Vzz_1e21_V_per_m2": 11.8, "asymmetry": 0.82, "isotope": "17O", "quadrupole_coupling_size_MHz": 7.31, "highest_NQR_line_MHz": 1.99}, "N1": {"Vzz_1e21_V_per_m2": -5.76, "asymmetry": 0.53, "Vzz_axis": "at 89° to the line to its nearest atom, an H", "isotope": "14N", "quadrupole_coupling_size_MHz": 2.85, "highest_NQR_line_MHz": 2.51}, "N2": {"Vzz_1e21_V_per_m2": -7.85, "asymmetry": 0.39, "Vzz_axis": "at 84° to the line to its nearest atom, an H", "isotope": "14N", "quadrupole_coupling_size_MHz": 3.88, "highest_NQR_line_MHz": 3.29}, "N3": {"Vzz_1e21_V_per_m2": -7.38, "asymmetry": 0.36, "Vzz_axis": "at 87° to the line to its nearest atom, an H", "isotope": "14N", "quadrupole_coupling_size_MHz": 3.65, "highest_NQR_line_MHz": 3.06}, "N4": {"Vzz_1e21_V_per_m2": 5.86, "asymmetry": 0.93, "Vzz_axis": "at 33° to its shortest bond (to C)", "isotope": "14N", "quadrupole_coupling_size_MHz": 2.9, "highest_NQR_line_MHz": 2.84}, "N5": {"Vzz_1e21_V_per_m2": -8.05, "asymmetry": 0.37, "Vzz_axis": "at 87° to the line to its nearest atom, an H", "isotope": "14N", "quadrupole_coupling_size_MHz": 3.98, "highest_NQR_line_MHz": 3.36}, "N6": {"Vzz_1e21_V_per_m2": -6.38, "asymmetry": 0.36, "Vzz_axis": "at 89° to the line to its nearest atom, an H", "isotope": "14N", "quadrupole_coupling_size_MHz": 3.15, "highest_NQR_line_MHz": 2.65}, "N7": {"Vzz_1e21_V_per_m2": -7.68, "asymmetry": 0.4, "Vzz_axis": "at 86° to the line to its nearest atom, an H", "isotope": "14N", "quadrupole_coupling_size_MHz": 3.8, "highest_NQR_line_MHz": 3.23}}}, "structure": {"cell": {"a": 6.569, "b": 7.827, "c": 10.397, "alpha": 70.99, "beta": 85.46, "gamma": 67.63}, "sites": [["C", "2i", 0.1264, 0.2418, 0.4558], ["C", "2i", 0.1908, 0.0765, 0.7047], ["C", "2i", 0.2254, 0.053, 0.4464], ["C", "2i", 0.2995, 0.8948, 0.5644], ["C", "2i", 0.3561, 0.3644, 0.9935], ["C", "2i", 0.3741, 0.7821, 0.3861], ["H", "2i", 0.0268, 0.9407, 0.8999], ["H", "2i", 0.0468, 0.3724, 0.608], ["H", "2i", 0.0965, 0.1536, 0.9796], ["H", "2i", 0.1072, 0.624, 0.9041], ["H", "2i", 0.2121, 0.4748, 0.8025], ["H", "2i", 0.2234, 0.0544, 0.2372], ["H", "2i", 0.2011, 0.4658, 0.1476], ["H", "2i", 0.3752, 0.8906, 0.9536], ["H", "2i", 0.4704, 0.2913, 0.1876], ["H", "2i", 0.4565, 0.5878, 0.589], ["H", "2i", 0.4452, 0.7732, 0.1299], ["O", "2i", 0.0523, 0.4002, 0.3608], ["O", "2i", 0.0614, 0.1411, 0.074], ["O", "2i", 0.1649, 0.0999, 0.8207], ["O", "2i", 0.4392, 0.6673, 0.3189], ["N", "2i", 0.1154, 0.2392, 0.591], ["N", "2i", 0.2024, 0.4905, 0.8957], ["N", "2i", 0.2747, 0.9799, 0.3372], ["N", "2i", 0.2871, 0.8976, 0.6923], ["N", "2i", 0.3429, 0.3828, 0.117], ["N", "2i", 0.3909, 0.7306, 0.5261], ["N", "2i", 0.4794, 0.7828, 0.0312]], "relaxed_in": "r²SCAN+rVV10", "starting_structure": "a measured one from the Crystallography Open Database"}, "ground_state": {"method": "r²SCAN+rVV10", "program": "dft", "energy_above_hull_meV_per_atom": 43, "magnetic_order": "none"}, "notes_on_the_results": {"notes": ["By Löwdin's projections, N2's p orbital along the axis of Vzz holds 1.68 electrons, and the two across it 1.29 each on average; N5's p orbital along the axis of Vzz holds 1.68 electrons, and the two across it 1.29 each on average; N7's p orbital along the axis of Vzz holds 1.67 electrons, and the two across it 1.29 each on average. These counts move charge from anions to cations, so they compare only between sites with like neighbours, and to about 0.03 electron. In our tests such counts followed large changes of a gradient, but not always those of about 10%.", "Where the asymmetry is near 1, Vzz's sign and axis say little.", "The remaining notes are on the crystal's structure and ground state.", "Its volume ends 6% smaller than in the measured structure from which it began. The calculation leaves out thermal and zero-point expansion."]}, "run_times": {"this_property": ["r²SCAN+rVV10 single point with electric field gradients (56 atoms, 100 k-points): 16 s on 16 vCPUs (AMD EPYC).", "r²SCAN+rVV10 single point (56 atoms, 100 k-points): 46 s on 16 vCPUs (Intel Xeon).", "Together these used 17 vCPU-minutes."]}}